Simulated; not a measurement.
{"formula": "HfCoAs", "space_group": "Pnma", "property": "Raman spectrum", "method": {"name": "harmonic modes at Γ, from force constants by perturbation theory in r²SCAN", "program": "The DFT code, with our own scripts for the modes and their symmetries", "known_error": "In our tests on 8 metals, half of 23 measured Raman lines were met within 2.1%, but three were 13 to 15% off."}, "notes": ["Only a few kinds of bond are examined in naming a mode's motion, so it may also stretch others.", "The lines' areas aren't calculated.", "The k-points can move a metal's low modes far: in our tests a denser mesh raised one by half in one metal, and made a large imaginary one real in another.", "The values leave out spin–orbit coupling.", "The remaining notes are on the crystal's structure and ground state.", "A real form can lie above another if it is made at high pressure or temperature. DFT can also misrank two forms, as r²SCAN puts rutile above anatase, and hcp Co above bcc.", "r²SCAN puts the magnetic metals Cr, Fe and Co too low in energy beside many of their compounds, so one that has been made can seem unstable, most of all where that element is among its competing phases."], "caution": "Some of these results are doubtful; see the notes after them.", "structure": {"cell": {"a": 6.431, "b": 3.797, "c": 7.195}, "sites": [["Hf", "4c", 0.0193, 0.25, 0.1875], ["Co", "4c", 0.1377, 0.25, 0.5637], ["As", "4c", 0.2683, 0.25, 0.8849]], "relaxed_in": "r²SCAN", "starting_structure": "a calculated one from the Materials Project"}, "values": {"lines_allowed_by_symmetry": 18, "strongest_line_cm-1": null, "strongest_line_percent_of_area": null, "strongest_line_efficiency_1e-9_per_cm_per_sr": null, "total_efficiency_1e-9_per_cm_per_sr": null, "lines": [{"frequency_cm-1": 91, "symmetry": "B1g", "kinetic_energy_and_motion": "Hf 75%, As 21%"}, {"frequency_cm-1": 103, "symmetry": "Ag", "kinetic_energy_and_motion": "Hf 71%, As 25%"}, {"frequency_cm-1": 113, "symmetry": "Ag", "kinetic_energy_and_motion": "Hf 83%"}, {"frequency_cm-1": 118, "symmetry": "B2g", "kinetic_energy_and_motion": "Hf 75%, As 23%"}, {"frequency_cm-1": 134, "symmetry": "B3g", "kinetic_energy_and_motion": "Hf 100%"}, {"frequency_cm-1": 156, "symmetry": "B2g", "kinetic_energy_and_motion": "Hf 99%"}, {"frequency_cm-1": 160, "symmetry": "B3g", "kinetic_energy_and_motion": "Co 64%, As 35%"}, {"frequency_cm-1": 165, "symmetry": "B1g", "kinetic_energy_and_motion": "Co 70%, Hf 16%"}, {"frequency_cm-1": 174, "symmetry": "Ag", "kinetic_energy_and_motion": "Co 53%, As 32%"}, {"frequency_cm-1": 186, "symmetry": "B2g", "kinetic_energy_and_motion": "Co 87%"}, {"frequency_cm-1": 196, "symmetry": "Ag", "kinetic_energy_and_motion": "Co 86%"}, {"frequency_cm-1": 198, "symmetry": "B2g", "kinetic_energy_and_motion": "Co 87%; stretches Co–As"}, {"frequency_cm-1": 243, "symmetry": "B2g", "kinetic_energy_and_motion": "As 72%, Hf 21%; stretches Co–As"}, {"frequency_cm-1": 246, "symmetry": "Ag", "kinetic_energy_and_motion": "As 51%, Co 45%; stretches Co–As"}, {"frequency_cm-1": 250, "symmetry": "B2g", "kinetic_energy_and_motion": "As 84%, Co 16%; stretches Co–As"}, {"frequency_cm-1": 259, "symmetry": "Ag", "kinetic_energy_and_motion": "As 74%, Hf 16%; stretches Co–As"}, {"frequency_cm-1": 275, "symmetry": "B3g", "kinetic_energy_and_motion": "As 64%, Co 36%; stretches Co–As"}, {"frequency_cm-1": 286, "symmetry": "B1g", "kinetic_energy_and_motion": "As 65%, Co 26%; stretches Co–As"}], "optical_modes_by_where_symmetry_allows_them": {"Raman": "6Ag + 3B1g + 6B2g + 3B3g", "infrared": "5B1u + 2B2u + 5B3u", "neither Raman nor infrared": "3Au"}}, "ground_state": {"method": "r²SCAN", "program": "dft", "energy_above_hull_meV_per_atom": 46, "magnetic_order": "none"}, "notes_on_the_results": {"notes": ["In r²SCAN the crystal has no gap, so any laser would be in resonance.", "A separate calculation of its harmonic spectrum, by frozen waves, found no imaginary mode at its own wavevectors.", "The remaining notes are on the crystal's structure and ground state.", "The crystal lies 46 meV per atom above another structure of this formula, one from Alexandria in space group F-43m.", "The ground state's bands, in r²SCAN, touch or overlap only slightly, and that functional can close a real gap."]}, "run_times": {"this_property": ["r²SCAN DFPT Γ-point phonons with their ground state (12 atoms, 500 k-points): 88 min on 16 vCPUs (Intel Xeon)."]}}